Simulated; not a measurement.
{"formula": "Ca2Mg2GeSi", "space_group": "P-6m2", "property": "orbital make-up of the electronic states", "method": {"name": "r²SCAN, with Löwdin's projections of the states", "program": "our DFT code", "known_error": "In our tests on 61 crystals, our DFT code and VASP agreed within 0.05 eV on a centre and 1 point on a share nine times in ten, but another choice of orbitals often changes a share by 10 to 60% of itself, and typically moves a centre by 0.1 eV, or by 0.3 for an early metal's d and 0.7 for a metal's p."}, "notes": ["Our DFT code projects the states on free atoms' orbitals, made orthogonal by Löwdin's method, and our own script averages over energy, so counts and shares are approximate.", "A shell's centre is the mean energy of the middle 80% of its filled states, over all its element's atoms, and its marks are the means around their 10% and 90% points. Its count includes its share of the bonds, so a formally empty shell has one too.", "Energies are from the Fermi level, and states are counted down to −17 eV. A shell may have gaps between its marks, so its centre is a mean and needn't be a level. Weight in a distant band can pull a mark far out, and the centre too.", "Densities of states are of both spins, and are converged to about 5%, except beside narrow peaks and in dips. Those at the Fermi level are averaged over about 0.1 eV, so beside a steep edge they take in its tail.", "The rest of the states lies in shells that aren't named, such as most elements' outer s, or in no orbital, as between the atoms. Most metals' empty p shells aren't projected on, so their neighbours' counts and shares take in part of that weight.", "The empty d shell of Ca is projected on for the shares, and not for the counts.", "The d shell of Ca is wide enough to take in part of the neighbours' states, so its weight at the Fermi level can be too high."], "values": {"filled_shells": {"Ge 4s": {"electrons_per_atom": 1.7, "centre_eV": -8.58, "lower_mark_eV": -9.1, "upper_mark_eV": -6.1}, "Ge 4p": {"electrons_per_atom": 4.5, "centre_eV": -2.2, "lower_mark_eV": -4.0, "upper_mark_eV": -1.0}, "Si 3p": {"electrons_per_atom": 4.5, "centre_eV": -2.2, "lower_mark_eV": -3.9, "upper_mark_eV": -1.0}}, "states_at_the_fermi_level_per_eV_per_atom": 0.1, "mean_states_per_eV_per_atom_in_ranges_from_the_fermi_level": {"−1.5 to 0 eV": 0.33, "−0.3 to 0 eV": 0.074, "0 to 0.3 eV": 0.12, "0 to 1.5 eV": 0.36}, "shares_at_the_fermi_level_percent": {"Ca 3d": 47, "Si 3p": 14, "Ge 4p": 14, "Ge 4s": 1, "the rest": 24}, "states_at_the_fermi_level_per_eV_per_atom_of_its_element": {"Ca 3d": 0.14, "Ge 4s": 0.005, "Ge 4p": 0.084, "Si 3p": 0.085}}, "structure": {"cell": {"a": 4.59, "c": 7.608}, "sites": [["Ca", "2g", 0, 0, 0.2491], ["Mg", "1c", "1/3", "2/3", 0], ["Mg", "1f", "2/3", "1/3", 0.5], ["Ge", "1d", "1/3", "2/3", 0.5], ["Si", "1e", "2/3", "1/3", 0]], "relaxed_in": "r²SCAN", "starting_structure": "a calculated one from the Open Quantum Materials Database"}, "ground_state": {"method": "r²SCAN", "program": "our DFT code", "energy_above_hull_meV_per_atom": 96, "magnetic_order": "none"}, "notes_on_the_results": {"notes": ["Within 1.5 eV of the Fermi level the density of states, per eV and atom and averaged over about 0.1 eV, is highest (0.70) at −1.10 eV. It stays above half of that from −2.83 to −0.88 eV, which reaches beyond those 1.5 eV. Within 1.5 eV of the Fermi level it is lowest (0.066) at −0.25 eV."]}, "run_times": {"this_property": ["Our DFT code, r²SCAN single point with density of states, 2 runs (6 atoms, 405 k-points, 2,601-point k-mesh for the density of states): 50 to 61 s each on 4 vCPUs (Intel Xeon).", "Of these, the runs added for the analysis of the shells (methods run: r²SCAN) used 3.3 vCPU-minutes.", "Of these, the runs added for the analysis of the Fermi level (methods run: r²SCAN) used 4.1 vCPU-minutes.", "A calculation may also rest on runs that weren't added for it."]}}